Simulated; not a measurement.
{"property": "capture of carriers at a defect's level", "host": "4H-SiC", "formula": "SiC", "space_group": "P6_3mc", "defect": "N on a site of C next to a vacancy of C", "symbol": "N_C–v_C", "level": "(+3/+2)", "lies_on": "the hexagonal site of C and the quasi-cubic site of C", "series": ["Capture at the levels of N_C–v_C in 4H-SiC", "Capture at the (+3/+2) level of N_C in 4H-SiC, alone and with a neighbouring defect", "Capture at the (+3/+2) level of v_C in 4H-SiC, alone and with a neighbouring defect"], "method": "Every value is calculated by DFT, and not measured, in our plane-wave PAW DFT code. Each is under its method's name: the screened hybrid HSE06; DD-r²SCAN, which is r²SCAN with a share of 1/ε∞ = 0.151 of unscreened exact exchange; the middle-range hybrid HISS; or plain r²SCAN, whose gap is too narrow. The cell has 160 sites, on r²SCAN's lattice, with a shifted 2×2×2 k-mesh and smooth cutoffs centred on 480 eV (HSE06 and HISS) and 510 eV (DD-r²SCAN and r²SCAN). Each charge's start came from a search of many sites, shapes and spins in r²SCAN and HSE06, on an earlier build. HSE06 relaxed those starts. To find two states that a downhill path joins, one charge's structure is then given the other charge and relaxed. Each method relaxed both states at those spins, and followed each along the line through the minima, with closed shells kept unpolarised. Lower electronic states were searched for at both minima's structures, and not at the other points. The points take a looser SCF tolerance than the default, which moved a test's energy by under 0.2 meV. Where the carrier leaves its orbital on the defect, the difference of the two curves is extended as a straight line. Levels have Kumagai and Oba's correction (Phys. Rev. B 89, 195205), and count from that method's own band edges. The ions beyond the cell are added, as a second vibration that a point charge displaces, to the relaxation energies, Huang–Rhys factors, light, barriers and cross-sections. Cross-sections follow Alkauskas, Yan and Van de Walle (Phys. Rev. B 90, 075202), on each method's anharmonic curves. All take HSE06's electron–phonon coupling with the bands within 26 meV of the edge, uncorrected for the cell's charge, and a point charge's Sommerfeld factor at HSE06's harmonic mean mass. That analysis is by our own code. There is no spin–orbit coupling, dispersion term, vibrational entropy or narrowing of the gap by vibrations.", "lab_check": {"result": "This kind missed most of the marks that were set before it was compared with measurements. Only its levels passed. The figures are HSE06's, mostly for Si, Ge and GaN, and no gate oxide or silicon nitride was checked.", "levels": "Passed in HSE06 and DD-r²SCAN, and missed in the other two. 55 of 57 were found, and missed by 0.13 eV on average (10% of the gap), and by up to 0.67. DD-r²SCAN's missed by 0.13, HISS's by 0.18 and r²SCAN's by 0.28. Differences within a host missed by 0.14 eV, which is 90% of their mean size, though those over 0.2 eV had the right sign in 93% of pairs. The only three in oxides (Ga₂O₃ and ZnO) were all about 0.4 eV too shallow (34 to 71% of their depth). HSE06's gaps of GaN and AlN are 8% too narrow, and the other hybrids' 5 to 16% too wide. Oxides' gaps may be further off.", "relaxation_energies": "Missed. 20 were too large by 0.17 eV on average (53% of the measured mean), as an offset and not a factor, and the other hybrids' were larger still. In GaN about 0.07 eV of that comes from how the measured ones are defined. Changes within a host were good to 28%, and those over 0.1 eV had the right sign in 96% of pairs. Ten phonon energies were 37% too low, largely as they leave out the ions beyond the cell.", "light": "Missed. All 16 energies were too low, by 0.45 eV on average (17%; DD-r²SCAN's missed by 12% and HISS's by 11%) and by up to 1.3 in ZnO, though changes over 0.2 eV within a host all had the right sign. Ten widths in GaN were within 11% on average, but their order was unreliable.", "cross_sections": "Missed badly. 30 of 44 got a value. The 16 that release under three times their relaxation energy were off by a median factor of 10, and by up to 10⁵. The other 14 were off by a median factor of about 6,000, and by up to 10¹⁰ or more, nearly all too low, as were all 7 at attractive centres.", "barriers": "Missed. The cross-sections' own had a value for only 11, which missed by 0.02 eV on average, or as much as their size. Of the 16 classical barriers on the curves, 8 were under 0.1 eV, and the rest were 0.12 to 2.3 eV. So a high barrier or a small cross-section here doesn't show that the real capture is slow."}, "known_error": "A random sample, of 69 levels of 25 defects, was repeated in HSE06 in a cell about twice as large, at one k-point. In gaps over 2 eV the levels moved by 0.3% of the gap on average, the relaxation energies by 1.5% of their mean and the barriers by 5% of theirs. In narrower gaps those were 1.3%, 7% and 27%, the last mostly in a few cases. Cross-sections typically moved under twofold, but at worst by over 10⁵ (in Ge). By the later, fuller set of those repeats, about one in nine distances between the minima, and one in seven Huang–Rhys factors, moved by 10% or more. Searching 26 crossings in all coordinates changed their barriers by about 20% of their mean, and lowered 5 by over 0.1 eV. In a small cell, VASP's HSE06 repeated 172 sums of the two relaxation energies to 0.3% of their mean in the wider gaps, and to 0.5% in the narrower. In one more it ended in another electronic state, and was 55% higher. A barrier that rests on an extended curve is rough. Searching 61 defects again, with three times the random moves, found a lower state at 7 of their 183 stable charges (4%).", "definitions": "Q is the mass-weighted distance along the straight line from the higher charge's minimum (x = 0) to the lower's (x = 1). A charge's relaxation energy is its energy at the other's structure above its own minimum. Its phonon energy is from the cell's curvature along Q about that minimum, and its Huang–Rhys factor counts the phonons in its relaxation. A barrier on the curves is the least classical energy at which the two states meet, with the carrier at its band's edge. Tunnelling or a crossing off the line can make a real activation energy far lower, and a repulsive centre's field adds to it. Marcus's is (released − λ)²/4λ, for the mean relaxation energy λ, where the two are within twofold. A capture is inverted if it releases more than the final charge's relaxation energy. Light's energies are vertical ones, between the level and that band's edge. They're given where they lie in the gap and both charges keep the carrier on the defect, and don't show that it glows. A width is at half height, for a Gaussian. It takes one vibration along the line for all those in the cell, and so is narrower than they would give wherever soft and stiff ones both take part. A cross-section is for direct capture by many phonons alone, into one final structure, and is the coefficient over √(3kT/m), with the density-of-states mass. It leaves out capture through excited or hydrogen-like states, other vibrations, Auger capture and light, so a real one can be far larger. The carrier is taken to be in its band, though many oxides trap holes by themselves. A host's atom between the sites, with an empty site beside it, has sometimes just swung aside by about 1 Å, with its bonds whole. A small v is a vacancy.", "notes_with_values_in_HSE06_unless_they_name_another_method": ["Some of these results are doubtful; see the notes after them."], "band_gap_eV": {"HSE06": 3.14, "DD-r²SCAN": 3.5, "HISS": 3.68, "r²SCAN": 2.61}, "level_above_valence_band_eV": {"HSE06": 1.17, "DD-r²SCAN": 1.24, "HISS": 1.52, "r²SCAN": 0.71}, "distance_between_the_minima_u½Å": {"HSE06": 1.74, "DD-r²SCAN": 1.67, "HISS": 1.78, "r²SCAN": 1.62}, "longest_move_of_an_atom_Å": {"HSE06": 0.21, "DD-r²SCAN": 0.2, "HISS": 0.23, "r²SCAN": 0.18}, "part_of_each_relaxation_energy_from_ions_beyond_the_cell_eV": 0.09, "states": [{"charge": 3, "net_spin_μB": 0, "structure_in_HSE06": "One N lies on a 4-fold site of C, with 4 Si at 1.87 to 1.93 Å. A 4-fold site of C is empty, 3.08 Å from the N.", "relaxation_energy_eV": {"HSE06": 0.63, "DD-r²SCAN": 0.62, "HISS": 0.68, "r²SCAN": 0.57}, "phonon_energy_meV": {"HSE06": 39, "DD-r²SCAN": 40, "HISS": 39, "r²SCAN": 40}, "Huang_Rhys_factor": {"HSE06": 15.0, "DD-r²SCAN": 14.0, "HISS": 16.0, "r²SCAN": 13.0}}, {"charge": 2, "net_spin_μB": 1, "structure_in_HSE06": "One N lies on a 4-fold site of C, with 4 Si at 1.88 to 1.90 Å. A 4-fold site of C is empty, 3.15 Å from the N.", "relaxation_energy_eV": {"HSE06": 0.57, "DD-r²SCAN": 0.57, "HISS": 0.62, "r²SCAN": 0.53}, "phonon_energy_meV": {"HSE06": 39, "DD-r²SCAN": 40, "HISS": 40, "r²SCAN": 39}, "Huang_Rhys_factor": {"HSE06": 13.0, "DD-r²SCAN": 13.0, "HISS": 14.0, "r²SCAN": 12.0}}], "electron_capture": {"reaction": "N_C–v_C(+3) + e⁻ → N_C–v_C(+2)", "centre": "attractive", "energy_released_eV": {"HSE06": 1.97, "DD-r²SCAN": 2.26, "HISS": 2.16, "r²SCAN": 1.89}, "barrier_rests_on_an_extended_curve_in": "HSE06, DD-r²SCAN, HISS and r²SCAN", "Marcus's_barrier_eV": {"HSE06": 0.8, "DD-r²SCAN": 1.16, "HISS": 0.88, "r²SCAN": 0.82}, "emitted_light_eV": {"HSE06": 1.41, "DD-r²SCAN": 1.69, "HISS": 1.54, "r²SCAN": 1.37}, "its_width_at_0_K_eV": {"HSE06": 0.35, "DD-r²SCAN": 0.37, "HISS": 0.37, "r²SCAN": 0.35}, "absorbed_light_that_frees_the_carrier_eV": {"HSE06": 2.6, "DD-r²SCAN": 2.88, "HISS": 2.84, "r²SCAN": 2.46}, "doubts_on_the_cross_section": "In HSE06 the capture releases over three times its relaxation energy, where one vibration gives far too little, and other routes usually take over. An attractive centre often captures much faster through its hydrogen-like states.", "direct_multiphonon_cross_section_at_300_K_cm²": {"HSE06": 2.3e-21, "DD-r²SCAN": 1.4e-23, "HISS": 4.1e-22, "r²SCAN": 3.8e-21}, "its_range_among_the_hybrids_in_decades": 2.2, "in_HSE06": {"coupling_eV_per_u½Å": 0.026, "coupling_taken_at": "N_C–v_C(+2)", "Sommerfeld_factor_at_300_K": 28.0, "coefficient_at_300_K_cm³_per_s": 4.4e-14, "cross_section_cm²": {"150 K": 1.1e-21, "450 K": 8.7e-21}, "its_activation_energy_near_300_K_eV": 0.06}}, "hole_capture": {"reaction": "N_C–v_C(+2) + h⁺ → N_C–v_C(+3)", "centre": "repulsive", "energy_released_eV": {"HSE06": 1.17, "DD-r²SCAN": 1.24, "HISS": 1.52, "r²SCAN": 0.71}, "barrier_on_the_curves_eV": {"r²SCAN": 0.01}, "Marcus's_barrier_eV": {"HSE06": 0.14, "DD-r²SCAN": 0.18, "HISS": 0.29, "r²SCAN": 0.01}, "emitted_light_eV": {"HSE06": 0.54, "DD-r²SCAN": 0.63, "HISS": 0.84, "r²SCAN": 0.14}, "its_width_at_0_K_eV": {"HSE06": 0.42, "DD-r²SCAN": 0.42, "HISS": 0.43}, "absorbed_light_that_frees_the_carrier_eV": {"HSE06": 1.73, "DD-r²SCAN": 1.82, "HISS": 2.14, "r²SCAN": 1.24}, "doubts_on_the_cross_section": "A point charge overstates the repulsion of so heavy or weakly screened a carrier.", "direct_multiphonon_cross_section_at_300_K_cm²": {"HSE06": 4.2e-21, "DD-r²SCAN": 1.5e-21, "HISS": 1.7e-22, "r²SCAN": 4.3e-20}, "its_range_among_the_hybrids_in_decades": 1.4, "in_HSE06": {"coupling_eV_per_u½Å": 0.016, "coupling_taken_at": "N_C–v_C(+3)", "Sommerfeld_factor_at_300_K": 2.2e-05, "coefficient_at_300_K_cm³_per_s": 3.8e-14, "cross_section_cm²": {"150 K": 9.4e-23, "450 K": 3.1e-20}, "its_activation_energy_near_300_K_eV": 0.13}}, "agreement_between_methods": {"the_level_lies": {"in the gap's lower half": "HSE06, DD-r²SCAN, HISS and r²SCAN"}, "the_lower_barrier_on_the_curves_is": {"the hole's": "HSE06, DD-r²SCAN, HISS and r²SCAN"}, "the_electron's_capture_is": {"inverted": "HSE06, DD-r²SCAN, HISS and r²SCAN"}, "the_hole's_capture_is": {"inverted": "HSE06, DD-r²SCAN, HISS and r²SCAN"}, "range_of_λ_among_the_hybrids_as_percent_of_its_mean": 9}, "atoms_in_HSE06": {"orbital_that_takes_the_carrier": "By Löwdin's projections at x = 0.5 and one k-point, which can make like atoms differ, it has 25% on Si1 (mostly p), 23% on Si7 (mostly p) and 10% on Si5 (mostly p), and 6% on the half of the atoms that is furthest from the defect.", "bonds_and_near_distances_that_change_most_Å_from_+3_to_+2": ["Si5–Si7 3.433 → 3.110", "Si7–Si6 3.433 → 3.227", "Si1–Si6 3.185 → 3.006", "Si1–Si7 3.36 → 3.25", "C4–Si7 1.818 → 1.883", "Si5–C1 1.852 → 1.902", "Si1–C2 1.856 → 1.901", "Si6–C3 1.848 → 1.887", "Si4–N1 1.929 → 1.893", "Si8–C5 1.935 → 1.898"], "shortest_distances_between_a_vacancy's_neighbours_Å": ["Si–Si 3.19 → 3.01 (3.08 in the perfect crystal)", "Si–Si 3.18 → 3.17 (3.08 in the perfect crystal)", "Si–Si 3.30 → 3.17 (3.08 in the perfect crystal)", "Si–Si 3.43 → 3.11 (3.08 in the perfect crystal)", "Si–Si 3.36 → 3.25 (3.08 in the perfect crystal)", "Si–Si 3.43 → 3.23 (3.08 in the perfect crystal)"], "columns": "atom | place at x = 0, in Å from the defect's middle | move to x = 1, in Å | moments at x = 0 and 1, in μB | Bader charges likewise", "nearest_atoms": ["Si1 | 0.79 0.45 -0.61 | 0.01 -0.09 0.05 | 0.00 0.22 | 2.18 2.06", "Si2 | -0.78 -0.45 1.91 | 0.02 0.00 -0.01 | 0.00 0.01 | 2.91 2.90", "Si3 | 0.77 2.26 1.90 | 0.01 -0.01 0.01 | 0.00 0.01 | 2.89 2.90", "Si4 | 2.34 -0.46 1.90 | 0.01 0.01 0.01 | 0.00 0.01 | 2.89 2.90", "Si5 | -2.40 0.52 -0.58 | 0.03 -0.05 -0.11 | 0.00 0.11 | 2.41 2.29", "Si6 | -0.75 -2.34 -0.58 | 0.04 0.10 -0.01 | 0.00 0.05 | 2.41 2.34", "Si7 | -0.77 -0.44 -3.44 | -0.08 0.02 0.19 | 0.00 0.18 | 2.63 2.28", "C1 | -2.28 0.45 1.27 | 0.02 -0.01 -0.06 | 0.00 0.00 | -2.83 -2.80", "C2 | 0.75 2.20 -1.24 | 0.00 -0.05 0.01 | 0.00 0.01 | -2.81 -2.79", "C3 | -2.30 -3.08 -1.27 | 0.03 0.03 0.01 | 0.00 0.00 | -2.82 -2.81", "C4 | 0.78 -1.34 -3.77 | -0.04 0.03 0.03 | 0.00 0.01 | -2.84 -2.81", "C5 | -2.31 -1.34 -3.77 | -0.03 0.00 -0.03 | 0.00 0.04 | -2.84 -2.85", "Si8 | -2.32 -1.34 -5.71 | 0.00 0.01 0.01 | 0.00 0.01 | 2.85 2.86"]}, "curves_in_HSE06": {"columns": "x | Q in u½Å | the cell's energy in eV above its own minimum, of N_C–v_C(+3) | of N_C–v_C(+2). Brackets mark a point that the curve leaves out, as one charge's electrons are changing their state there or before it, and a dash one that wasn't obtained.", "points": ["-2.21 | -3.85 | 2.599 | –", "-1.62 | -2.82 | 1.398 | –", "-1.06 | -1.84 | 0.598 | –", "-0.51 | -0.88 | 0.139 | (0.854)", "0.00 | 0.00 | 0.000 | 0.477", "0.25 | 0.43 | 0.034 | 0.283", "0.50 | 0.87 | 0.135 | 0.130", "0.75 | 1.30 | 0.304 | 0.033", "1.00 | 1.74 | 0.539 | 0.000", "1.52 | 2.64 | 1.226 | 0.148", "2.03 | 3.53 | 2.156 | 0.607", "2.56 | 4.45 | (3.278) | 1.402", "3.11 | 5.41 | (4.575) | 2.593"]}, "host_crystal": {"primitive_cell_Å": ["3.0779 0.0000 0.0000", "-1.5390 2.6655 0.0000", "0.0000 0.0000 10.0772"], "supercell_matrix": [[0, 4, 0], [2, -1, -1], [-5, -2, 0]], "nearest_image_Å": 12.3, "means_over_directions_in_r²SCAN": {"optical_permittivity": 6.64, "static_permittivity": 10.0, "mean_longitudinal_optical_phonon_meV": 121}, "masses_of_one_band_and_valley_in_HSE06": {"electron": {"density_of_states": 0.35, "harmonic_mean": 0.34}, "hole": {"density_of_states": 1.6, "harmonic_mean": 0.68}}}, "notes_on_the_results": {"notes_with_values_in_HSE06_unless_they_name_another_method": ["This N_C–v_C(+2) lies 0.03 eV above the lowest that was found at that charge. The level between the two charges' lowest states is at 1.14 eV from the valence band's edge.", "In the search for starts this pair at +3 and +2 lay above its separated parts at every Fermi level, so there it isn't bound, and would last only while they can't move.", "When the lowest N_C–v_C(+2) was given a hole, it relaxed to a state 0.07 eV above the lowest N_C–v_C(+3)."]}, "run_times": ["HSE06 relaxation and search for lower electronic states in our DFT code, 4 runs (159 atoms): 22 to 41 s each on one H100.", "HSE06 in our DFT code: both charges' relaxations, the points of both curves, and the searches for lower electronic states (159 atoms): 184 s on one H100.", "HSE06 relaxation of the perfect supercell, and band edges in the primitive cell, in our DFT code (160 atoms): 14 s on one H200.", "HSE06 electron–phonon couplings with the band edges in our DFT code (159 atoms): 134 s on one H100.", "DD-r²SCAN in our DFT code: both charges' relaxations, the points of both curves, and the searches for lower electronic states (159 atoms): 246 s on one H100.", "DD-r²SCAN relaxation of the perfect supercell, and band edges in the primitive cell, in our DFT code (160 atoms): 15 s on one H200.", "HISS in our DFT code: both charges' relaxations, the points of both curves, and the searches for lower electronic states (159 atoms): 224 s on one H100.", "HISS relaxation of the perfect supercell, and band edges in the primitive cell, in our DFT code (160 atoms): 38 s on one H200.", "r²SCAN in our DFT code: both charges' relaxations, the points of both curves, and the searches for lower electronic states (159 atoms): 1,070 s on 32 vCPUs (AMD EPYC 9755).", "r²SCAN relaxation of the perfect supercell, and band edges in the primitive cell, in our DFT code (160 atoms): 17 s on 32 vCPUs (AMD EPYC)."]}